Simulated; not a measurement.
{"material": "CuS on 4H-SiC(0001)", "family": "contacts to silicon carbide", "design": {"semiconductor": "4H-SiC", "face": "(0001)", "contact": "CuS"}, "name": "CuS on 4H-SiC(0001)", "semiconductor": "4H-SiC", "semiconductor_face": "(0001)", "contact": "CuS", "contact_structure": "relaxed from COD 9009723", "contact_space_group": "P6_3/mmc", "spin": "none, so any magnetic order is left out", "terminating_element": null, "segregated_element": null, "method": "Periodic cells of alternating semiconductor and contact, each with two interfaces and its own orientation of the contact, which takes the strain. The learned potential PET-MAD chose each cell's endings and arrangement. Our DFT code then relaxed all but the semiconductor's middle in r²SCAN (with that build's own PAW datasets, at 480 eV). That build's own runs of the bulk crystals set its energies and levels against tables of the crystals' lattices, energies of formation and HSE06 band edges. Those tables and the comparison with measurements were made beforehand, with older builds of our DFT code. The potential searched the cell twice, on slabs with 6 and with 12 Å of the contact, and the first structure was kept unless the second was over 0.02 J/m² lower by that potential. A barrier joins r²SCAN's Fermi level to the bulk's HSE06 band edges through the electrostatic potential in that middle, with spin–orbit coupling in the valence edge. It is the named face's, and the interface energy is the mean of that face's and the opposite one's. The interface energy is against the bulk semiconductor and the strained contact, whose strain energy is the learned potential's, at the chemical potentials given, which are in the middle of any range that is left free, and against the pure element for any added atoms. That with no reservoir has each cell at the potentials that favour it least, of those that the two crystals allow. A relaxation has settled once its forces are under 0.12 eV/Å and the next step promises under 0.03 eV, or once they are under 0.35 eV/Å and two steps have gained under 0.03 eV.", "check_against_measurements": {"summary": "This method failed its comparison with measurements on such contacts. Against 8 published barriers of cleanly laid or reacted contacts on bare 6H-SiC, it was 0.39 eV off (root mean square), and 0.18 eV too high on average. Seven more, on oxygen-covered 3C-SiC, were 0.71 eV too low. Over all 15, the difference between two contacts was 0.51 eV off, which is worse than the 0.41 eV of predicting none, and had the right sign in only 12 of 23 pairs that differ by 0.2 eV or more. Most compounds, and interface energies, are unchecked. The calculated gaps are 0.11 to 0.14 eV under the measured ones in Hara's thesis (Kyoto University). So these values are this method's, and aren't known to be a real contact's.", "properties": {}}, "notes": ["on this polar face the barrier is rough, as the potential's slope in the semiconductor's middle is followed in a straight line to the face", "every interface is clean and at 0 K; the search lets the outer 3 to 4 Å of each crystal mix, which for a reactive metal can take up most or all of the contact, as that may be only 11 Å thick", "the search is short and can miss the lowest arrangement, and the barriers have no image lowering or band bending", "the k-mesh is shifted to leave out the zone's centre, so states at a band's very edge aren't sampled; a negative barrier means that the Fermi level lies in the band, and its size is rough", "VASP supplied the band edges' small steps from the k-mesh to the true extrema, and the spin–orbit shift", "the search could add or remove outer atoms, so the element that meets the contact needn't be the one that usually ends this face"], "caution": "Some of these results are doubtful; see the notes after them.", "electron_barrier_eV": 0.68, "hole_barrier_eV": 2.45, "hse06_band_gap_eV": 3.14, "interface_energy_J_per_m2": 0.43, "interface_energy_with_no_reservoir_J_per_m2": 0.9, "values_are": "means over the cells", "cells_without_a_result": 0, "barrier_standard_error_eV": 0.27, "barrier_standard_error_is": "from the 0.27 eV by which such a contact's cells usually scatter", "chemical_potentials_against_the_elements_eV": {"Si": -0.36, "C": -0.36, "Cu": -0.28, "S": -0.28}, "cells": [{"contact_face": "(0001)", "contact_strains_percent": [-5.8, -5.8], "area_angstrom2": 32.8, "formula": "C32Cu27S30Si35", "electron_barrier_eV": 0.68, "hole_barrier_eV": 2.45, "interface_energy_J_per_m2": 0.43, "rough_electron_barrier_at_the_opposite_face_eV": 1.79, "k_mesh": [6, 6, 1], "largest_force_eV_per_angstrom": 0.054, "relaxation_settled": true, "thickest_mixed_layer_angstrom": 5.3, "contact_atoms": 57, "contact_atoms_over_3.6_angstrom_from_the_semiconductors": 43, "structure_from_the_learned_potential": {"lattice_angstrom": [[6.152, 0.0, 0.0], [-3.076, 5.327, 0.0], [1.467, -1.562, 50.349]], "species": ["Cu", "Cu", "Cu", "Si", "S", "S", "S", "S", "S", "Si", "Si", "S", "C", "C", "C", "C", "Si", "Si", "Si", "Si", "C", "C", "C", "C", "Si", "Si", "Si", "Si", "C", "C", "C", "C", "Si", "Si", "Si", "Si", "C", "C", "C", "C", "Si", "Si", "Si", "Si", "C", "C", "C", "C", "Si", "Si", "Si", "Si", "C", "C", "C", "C", "Si", "Si", "Si", "Si", "C", "C", "C", "C", "Si", "Si", "Si", "Si", "C", "C", "C", "C", "Si", "Si", "Si", "Si", "S", "S", "S", "Cu", "Cu", "Cu", "S", "S", "S", "Cu", "Cu", "Cu", "Cu", "Cu", "Cu", "S", "S", "S", "S", "S", "S", "Cu", "Cu", "Cu", "Cu", "Cu", "Cu", "S", "S", "S", "Cu", "Cu", "Cu", "S", "S", "S", "S", "S", "S", "Cu", "Cu", "Cu", "Cu", "Cu", "Cu", "S", "S", "S"], "cartesian_positions_angstrom": [[2.908, 2.884, -16.559], [1.688, 1.314, -15.061], [-1.271, 3.163, -15.069], [1.7, 4.975, -14.945], [-0.36, 1.317, -14.26], [-0.249, 4.928, -14.246], [2.719, 3.218, -14.322], [1.327, 0.686, -10.905], [-1.259, 2.76, -10.897], [0.407, 2.161, -9.699], [-2.055, 4.293, -9.671], [1.704, 4.157, -9.623], [0.043, 1.82, -7.918], [-1.602, 4.434, -7.88], [1.554, 4.423, -7.836], [3.075, 1.782, -7.798], [4.582, 0.941, -7.326], [1.592, 0.919, -7.263], [-0.036, 3.571, -7.233], [3.069, 3.463, -7.164], [-0.01, 3.562, -5.357], [1.526, 0.878, -5.351], [3.072, 3.553, -5.301], [4.634, 0.882, -5.384], [1.541, 4.451, -4.723], [3.081, 1.76, -4.741], [-1.55, 4.447, -4.713], [-0.001, 1.767, -4.733], [1.538, 4.44, -2.836], [3.076, 1.776, -2.836], [-1.538, 4.44, -2.836], [0.0, 1.776, -2.836], [0.0, 0.0, -2.205], [-1.538, 2.664, -2.205], [3.076, 0.0, -2.205], [1.538, 2.664, -2.205], [0.0, 0.0, -0.312], [-1.538, 2.664, -0.312], [3.076, 0.0, -0.312], [1.538, 2.664, -0.312], [1.538, 4.44, 0.312], [3.076, 1.776, 0.312], [-1.538, 4.44, 0.312], [0.0, 1.776, 0.312], [1.538, 4.44, 2.199], [3.076, 1.776, 2.199], [-1.538, 4.44, 2.199], [0.0, 1.776, 2.199], [0.0, 3.552, 2.83], [1.538, 0.888, 2.83], [3.076, 3.552, 2.83], [4.614, 0.888, 2.83], [-0.004, 3.552, 4.73], [1.541, 0.893, 4.73], [3.077, 3.552, 4.732], [4.617, 0.885, 4.73], [1.534, 4.435, 5.346], [3.083, 1.775, 5.346], [-1.539, 4.447, 5.346], [0.001, 1.776, 5.346], [-1.545, 4.461, 7.246], [3.098, 1.774, 7.245], [1.526, 4.424, 7.246], [0.001, 1.777, 7.247], [-1.527, 2.692, 7.859], [1.557, 2.643, 7.858], [3.049, 5.324, 7.859], [0.001, 5.329, 7.875], [1.586, 2.603, 9.769], [-1.508, 2.738, 9.77], [3.001, 5.319, 9.772], [0.0, 5.328, 9.8], [0.001, 1.778, 10.322], [3.176, 1.772, 10.401], [1.487, 4.358, 10.404], [-1.582, 4.53, 10.411], [1.125, 3.765, 12.489], [3.863, 1.742, 12.487], [-1.914, 5.132, 12.504], [-0.006, 1.784, 12.606], [3.074, 3.535, 13.6], [0.004, 5.319, 13.649], [-0.039, 1.842, 14.977], [3.105, 3.54, 15.852], [-0.005, 5.293, 15.886], [5.228, 0.147, 15.906], [1.873, 1.758, 15.903], [-0.9, 3.322, 16.304], [0.114, 4.992, 18.131], [0.112, 1.543, 18.101], [3.274, 3.265, 18.104], [4.223, 1.463, 18.934], [1.208, 3.267, 18.932], [-1.934, 5.083, 18.96], [4.245, 1.522, 21.051], [1.159, 3.287, 21.049], [-1.928, 5.09, 21.064], [2.198, 1.526, 21.94], [-0.893, 3.307, 21.923], [2.171, 5.066, 21.941], [0.141, 5.082, 23.655], [0.136, 1.527, 23.651], [3.214, 3.301, 23.658], [2.186, 1.527, 24.315], [-0.885, 3.305, 24.306], [2.191, 5.079, 24.316], [2.185, 1.522, 26.58], [-0.881, 3.304, 26.575], [2.192, 5.072, 26.583], [4.239, 1.526, 27.367], [1.166, 3.298, 27.39], [-1.911, 5.072, 27.39], [4.246, 1.516, 29.471], [1.144, 3.31, 29.495], [-1.905, 5.099, 29.496], [0.134, 5.095, 30.405], [0.126, 1.541, 30.4], [3.219, 3.299, 30.259], [2.363, 1.62, 32.168], [-1.035, 3.212, 32.16], [2.225, 5.038, 31.97], [0.129, 4.992, 32.712], [0.239, 1.505, 32.704], [3.168, 3.408, 33.126]]}, "structure_relaxed_in_r2scan": {"lattice_angstrom": [[6.152, 0.0, 0.0], [-3.076, 5.327, 0.0], [1.472, -1.558, 50.329]], "species": ["Cu", "Cu", "Cu", "Si", "S", "S", "S", "S", "S", "Si", "Si", "S", "C", "C", "C", "C", "Si", "Si", "Si", "Si", "C", "C", "C", "C", "Si", "Si", "Si", "Si", "C", "C", "C", "C", "Si", "Si", "Si", "Si", "C", "C", "C", "C", "Si", "Si", "Si", "Si", "C", "C", "C", "C", "Si", "Si", "Si", "Si", "C", "C", "C", "C", "Si", "Si", "Si", "Si", "C", "C", "C", "C", "Si", "Si", "Si", "Si", "C", "C", "C", "C", "Si", "Si", "Si", "Si", "S", "S", "S", "Cu", "Cu", "Cu", "S", "S", "S", "Cu", "Cu", "Cu", "Cu", "Cu", "Cu", "S", "S", "S", "S", "S", "S", "Cu", "Cu", "Cu", "Cu", "Cu", "Cu", "S", "S", "S", "Cu", "Cu", "Cu", "S", "S", "S", "S", "S", "S", "Cu", "Cu", "Cu", "Cu", "Cu", "Cu", "S", "S", "S"], "cartesian_positions_angstrom": [[2.925, 2.864, -16.53], [1.684, 1.306, -15.058], [-1.298, 3.174, -15.018], [1.692, 4.98, -14.943], [-0.363, 1.324, -14.277], [-0.252, 4.937, -14.238], [2.701, 3.218, -14.306], [1.354, 0.683, -10.894], [-1.254, 2.747, -10.899], [0.415, 2.155, -9.699], [-2.048, 4.282, -9.671], [1.705, 4.164, -9.635], [0.045, 1.82, -7.925], [-1.602, 4.434, -7.887], [1.549, 4.428, -7.834], [3.077, 1.785, -7.81], [4.583, 0.941, -7.327], [1.592, 0.919, -7.266], [-0.035, 3.572, -7.235], [3.065, 3.467, -7.171], [-0.009, 3.561, -5.355], [1.528, 0.879, -5.352], [3.074, 3.555, -5.304], [4.638, 0.881, -5.382], [1.545, 4.452, -4.727], [3.083, 1.763, -4.746], [-1.549, 4.449, -4.716], [0.001, 1.765, -4.734], [1.538, 4.44, -2.836], [3.076, 1.776, -2.836], [-1.538, 4.44, -2.836], [0.0, 1.776, -2.836], [0.0, 0.0, -2.205], [-1.538, 2.664, -2.205], [3.076, 0.0, -2.205], [1.538, 2.664, -2.205], [0.0, 0.0, -0.312], [-1.538, 2.664, -0.312], [3.076, 0.0, -0.312], [1.538, 2.664, -0.312], [1.538, 4.44, 0.312], [3.076, 1.776, 0.312], [-1.538, 4.44, 0.312], [0.0, 1.776, 0.312], [1.538, 4.44, 2.199], [3.076, 1.776, 2.199], [-1.538, 4.44, 2.199], [0.0, 1.776, 2.199], [0.0, 3.552, 2.83], [1.538, 0.888, 2.83], [3.076, 3.552, 2.83], [4.614, 0.888, 2.83], [-0.005, 3.55, 4.731], [1.541, 0.891, 4.731], [3.077, 3.55, 4.731], [4.618, 0.882, 4.73], [1.535, 4.432, 5.348], [3.084, 1.773, 5.348], [-1.54, 4.445, 5.349], [0.001, 1.774, 5.35], [-1.545, 4.455, 7.244], [3.098, 1.771, 7.244], [1.528, 4.42, 7.244], [0.001, 1.773, 7.25], [-1.526, 2.689, 7.869], [1.559, 2.637, 7.867], [3.049, 5.32, 7.869], [0.002, 5.324, 7.876], [1.586, 2.598, 9.771], [-1.506, 2.729, 9.774], [3.004, 5.316, 9.774], [0.003, 5.321, 9.786], [0.002, 1.773, 10.375], [3.175, 1.762, 10.407], [1.488, 4.354, 10.406], [-1.577, 4.522, 10.41], [1.123, 3.754, 12.488], [3.878, 1.714, 12.489], [-1.894, 5.137, 12.496], [0.004, 1.772, 12.655], [3.093, 3.526, 13.581], [0.014, 5.298, 13.685], [-0.011, 1.796, 14.969], [3.075, 3.567, 15.842], [-0.024, 5.332, 15.917], [5.191, 0.157, 15.908], [1.871, 1.795, 15.94], [-0.939, 3.389, 16.039], [0.141, 5.036, 18.15], [0.127, 1.519, 18.118], [3.238, 3.285, 18.095], [4.23, 1.507, 18.937], [1.181, 3.278, 18.932], [-1.916, 5.063, 18.964], [4.246, 1.538, 21.036], [1.155, 3.294, 21.034], [-1.93, 5.095, 21.053], [2.196, 1.532, 21.918], [-0.894, 3.317, 21.917], [2.168, 5.074, 21.918], [0.135, 5.077, 23.67], [0.134, 1.526, 23.717], [3.208, 3.302, 23.693], [2.19, 1.524, 24.308], [-0.891, 3.308, 24.306], [2.181, 5.077, 24.31], [2.182, 1.522, 26.577], [-0.881, 3.304, 26.575], [2.186, 5.083, 26.58], [4.234, 1.535, 27.366], [1.167, 3.304, 27.375], [-1.913, 5.075, 27.375], [4.243, 1.516, 29.467], [1.141, 3.313, 29.473], [-1.909, 5.101, 29.474], [0.131, 5.094, 30.379], [0.127, 1.542, 30.368], [3.214, 3.3, 30.257], [2.338, 1.596, 32.208], [-1.011, 3.232, 32.181], [2.232, 5.021, 31.995], [0.142, 4.996, 32.704], [0.222, 1.501, 32.677], [3.176, 3.389, 33.092]]}}], "notes_on_the_results": {"notes": ["in its cell the two crystals have mixed, so the interface isn't abrupt: the barrier there is that of the mixed layer found, and not of the contact's own crystal and face, and the interface energy includes the heat of that reaction, as far as this thin cell and short search let it go", "the search could add or remove atoms at the chemical potentials given, as if from a reservoir, and the interface energy includes what that gained; had the two crystals been their only source, with pure elements left over, the same cells would give 0.90 J/m², or less if those elements reacted in turn"]}, "run_times": ["structure search with the learned potential PET-MAD, 2 runs (105 to 108 atoms): 466 to 672 s each on 16 vCPUs (AMD EPYC, Intel Xeon).", "structure search with the learned potential PET-MAD (124 atoms): 644 s on 16 vCPUs (Intel Xeon).", "r²SCAN relaxation of a contact's cell in our DFT code (124 atoms): 1,005 s on 16 vCPUs (Intel Xeon).", "r²SCAN single point of a contact's cell in our DFT code (124 atoms): 201 s on 16 vCPUs (AMD EPYC).", "r²SCAN single point of the bulk semiconductor in our DFT code (8 atoms): 3 s on 16 vCPUs (AMD EPYC).", "r²SCAN single points of the bulk references in our DFT code, 4 runs (1 to 12 atoms): 4 to 8 s each on 8 vCPUs (AMD EPYC, Intel Xeon).", "r²SCAN single points of the bulk references in our DFT code, 2 runs (2 to 32 atoms): 4 to 14 s each on 16 vCPUs (AMD EPYC)."]}